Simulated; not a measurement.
{"formula": "CaZnF4", "space_group": "I4_1/a", "property": "orbital make-up of the electronic states", "method": {"name": "r²SCAN, with Löwdin's projections of the states", "program": "our DFT code", "known_error": "In our tests on 61 crystals, our DFT code and VASP agreed within 0.05 eV on a centre and 1 point on a share nine times in ten, but another choice of orbitals often changes a share by 10 to 60% of itself, and typically moves a centre by 0.1 eV, or by 0.3 for an early metal's d and 0.7 for a metal's p."}, "notes": ["Our DFT code projects the states on free atoms' orbitals, made orthogonal by Löwdin's method, and our own script averages over energy, so counts and shares are approximate.", "A shell's centre is the mean energy of the middle 80% of its filled states, over all its element's atoms, and its marks are the means around their 10% and 90% points. Its count includes its share of the bonds, so a formally empty shell has one too.", "What a shell has below the lowest energy that is counted, as in the 2s bands of N, O and F, is left out, so its count can be short.", "In our tests against measurement (in arXiv:1505.05245 and arXiv:2007.11150), r²SCAN put the d states of Zn and Cd 1.6 to 3.2 eV too high.", "Energies are from the valence-band top, and states are counted down to −12 eV, or −17 for Zn 3d. A shell may have gaps between its marks, so its centre is a mean and needn't be a level. Weight in a distant band can pull a mark far out, and the centre too.", "The shares of the highest filled and the lowest empty state are means over any states that are degenerate with them. Those within 0.3 eV can differ, since a flatter band nearby can outweigh that state.", "The empty d shell of Ca is projected on for the shares, and not for the counts.", "The d shell of Ca is wide enough to take in part of the neighbours' states, so its weight in the filled states can be too high.", "The remaining notes are on the crystal's structure and ground state.", "The gap of a halide in r²SCAN is typically 25 to 35% too narrow, by our tests."], "caution": "Some of these results are doubtful; see the notes after them.", "structure": {"origin_choice": 2, "cell": {"a": 5.256, "c": 10.988}, "sites": [["Ca", "4a", 0, 0.25, 0.125], ["Zn", "4b", 0, 0.25, 0.625], ["F", "16f", 0.1795, 0.0095, 0.2857]], "relaxed_in": "r²SCAN", "starting_structure": "a measured one from the Crystallography Open Database"}, "values": {"filled_shells": {"Zn 3d": {"electrons_per_atom": 9.9, "centre_eV": -2.38, "lower_mark_eV": -3.7, "upper_mark_eV": -0.3}, "F 2p": {"electrons_per_atom": 5.8, "centre_eV": -1.77, "lower_mark_eV": -3.6, "upper_mark_eV": -0.4}}, "shares_within_0.3_eV_of_the_valence_band_top_percent": {"F 2p": 64, "Zn 3d": 34, "Ca 3d": 1, "the rest": 1}, "shares_within_0.3_eV_of_the_conduction_band_bottom_percent": {"F 2p": 7, "the rest": 93}, "shares_of_the_highest_filled_state_percent": {"F 2p": 69, "Zn 3d": 30, "the rest": 1}, "shares_of_the_lowest_empty_state_percent": {"F 2p": 5, "the rest": 95}}, "ground_state": {"method": "r²SCAN", "program": "our DFT code", "energy_above_hull_meV_per_atom": 13, "magnetic_order": "none"}, "notes_on_the_results": {"notes": ["The rest of the states lies in shells that aren't named, such as most elements' outer s, or in no orbital, as between the atoms. At the conduction-band bottom it is so large that the named shells are a poor description. Most metals' empty p shells aren't projected on, so their neighbours' counts and shares take in part of that weight.", "The remaining notes are on the crystal's structure and ground state.", "Learned potentials relaxed some other structures of this formula and put them higher, and DFT didn't calculate them, so one may still be lower."]}, "run_times": {"this_property": ["Our DFT code, r²SCAN single point with density of states, 2 runs (12 atoms, 6×6×6 k-mesh, 12×12×12 k-mesh for the density of states): 9 to 12 s each on 16 vCPUs (AMD EPYC).", "Of these, the runs added for the analysis of the shells (methods run: r²SCAN) used 3.2 vCPU-minutes.", "Of these, the runs added for the analysis of the band edges (methods run: r²SCAN) used 2.4 vCPU-minutes.", "A calculation may also rest on runs that weren't added for it."]}}